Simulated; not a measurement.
{"formula": "Ni7IrPt4", "space_group": "P-3m1", "property": "magnetic ground state among collinear orders", "method": {"name": "r²SCAN", "program": "dft", "known_error": "On metals of V to Ni other than oxides and halides in our tests, it told rightly whether a magnet has a net moment or is an antiferromagnet in 82 of 96, made strong magnets' net moments 14% too large on average, and gave moments to 13 of 22 that have no magnetic order. Its competing phases and elements may have used any of our builds. Put on one zero, their energies agreed within 0.13 meV per atom in nine of ten, but about one magnetic run in fifty ended in another state."}, "notes": ["The moments are spins alone, and a site's is that within a sphere whose radius is about 0.4 of its atom's shortest bond.", "A label such as Ni1 counts that element's sites, in the structure's order.", "The values with spin–orbit coupling rest on a further run, with no atom moved and the spins started along c. All the others leave it out.", "Plain r²SCAN's moments in the antiferromagnetic metals that we tested were about right where the measured ones are large, but 1 to 2 μB too high where those are about 2 μB or less. Plain r²SCAN also gives moments, small or large, to many metals that have no magnetic order."], "caution": "Some of these results are doubtful; see the notes after them.", "structure": {"cell": {"a": 2.668, "c": 25.023}, "sites": [["Ni", "1a", 0, 0, 0], ["Ni", "2c", 0, 0, 0.2467], ["Ni", "2d", "1/3", "2/3", 0.1713], ["Ni", "2d", "1/3", "2/3", 0.418], ["Ir", "1b", 0, 0, 0.5], ["Pt", "2d", "1/3", "2/3", 0.6674], ["Pt", "2d", "1/3", "2/3", 0.9148]], "relaxed_in": "r²SCAN", "starting_structure": "a calculated one from the Alexandria database"}, "values": {"magnetic_order": "antiferromagnetic", "kind_of_order_is_decided_in_this_method": false, "net_moment_μB_per_formula_unit": 0.0, "site_moments_μB": {"Ni1": [1.01, -1.01], "Ni2": [0.86, -0.86], "Ni3": [0.95, -0.95], "Ni4": [0.87, -0.87], "Pt1": [0.18, -0.18], "Pt2": [0.18, -0.18]}, "with_spin_orbit": {"sizes_of_spin_moments_μB": {"Ni": {"from": 0.83, "to": 1.02}, "Pt": 0.18}}, "without_it_on_the_same_k_points": {"sizes_of_spin_moments_μB": {"Ni": {"from": 0.85, "to": 1.04}, "Pt": 0.18}}, "list_of_orders": [{"order": "parallel spins (0.3 μB on Ir)", "energy_meV_per_magnetic_atom": 0}, {"order": "the ground state's order (spins opposed in none of the Ni2–Ni3 pairs at 2.43 Å, all of the Ni4–Ni4 pairs at 4.44 Å, none of the Ni1–Ni3 pairs at 4.56 Å and none of the Ni2–Ni4 pairs at 4.56 Å)", "energy_meV_per_magnetic_atom": 1.8}, {"order": "spins opposed in none of the Ni2–Ni3 pairs at 2.43 Å, all of the Ni4–Ni4 pairs at 4.44 Å, none of the Ni1–Ni3 pairs at 4.56 Å and half of the Ni2–Ni4 pairs at 4.56 Å", "energy_meV_per_magnetic_atom": 6.3}, {"order": "spins opposed in all of the Ni2–Ni3 pairs at 2.43 Å, all of the Ni4–Ni4 pairs at 4.44 Å, none of the Ni1–Ni3 pairs at 4.56 Å and none of the Ni2–Ni4 pairs at 4.56 Å", "energy_meV_per_magnetic_atom": 38}]}, "ground_state": {"method": "r²SCAN", "program": "dft", "energy_above_hull_meV_per_atom": 62}, "notes_on_the_results": {"notes": ["By their coarse meshes of k-points, the list's energies can be several meV off.", "The magnetic order is undecided, since the lowest states are too close to rank with confidence. One of them has a net moment of 7.3 μB per formula unit, and the values are for another. Spins are parallel out to 3.61 Å, and opposed in all of the Ni4–Ni4 pairs at 4.38 Å and in none of the Ni2–Ni3 pairs at 4.49 Å.", "This is the lowest state found from 36 collinear starts. The list's distances and energies, per Ni, are from rougher runs with fewer k-points, on the structure relaxed from parallel spins. With the two compared states relaxed and with the full k-points, this state lies 3.2 meV per Ni below parallel spins. The list leaves out further states, from +13.8 up."]}}